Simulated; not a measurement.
{"formula": "Cs6ICl5", "space_group": "C2/m", "property": "relaxed structure and formation energy", "method": {"name": "r²SCAN+rVV10", "program": "dft"}, "notes": ["A learned potential took the relaxation's first steps, and DFT finished it. No distortion of lower symmetry was looked for, except any that an order of spins or orbitals brings, so the crystal may be unstable against one.", "The values with spin–orbit coupling rest on a further run, with no atom moved. All the others leave it out.", "The hull is built from a list of measured and predicted phases of these elements, in the same method. Most of those were relaxed by a learned potential and then loosely by DFT, which in a few left the potential's cell as it was.", "A label such as Cs1 counts that element's sites, in the structure's order.", "The formation energy is relative to bcc Cs, solid I₂ and Cl₂ molecules.", "Our list of phases has no other structure of this formula, so none was compared.", "The gap of a halide in r²SCAN+rVV10 is typically 25 to 35% too narrow, by our tests.", "With spin–orbit coupling a gap in r²SCAN+rVV10 is usually too narrow, so it needn't be nearer the real one than the gap without."], "structure": {"cell": {"a": 8.64, "b": 14.961, "c": 8.636, "beta": 109.65}, "sites": [["Cs", "4i", 0.2666, 0, 0.7419], ["Cs", "8j", 0.236, 0.3235, 0.7396], ["I", "2a", 0, 0, 0], ["Cl", "2d", 0, 0.5, 0.5], ["Cl", "4g", 0, 0.3315, 0], ["Cl", "4h", 0, 0.1595, 0.5]], "relaxed_in": "r²SCAN+rVV10", "before_relaxation": {"source": "a calculated one from the Alexandria database", "space_group": "C2/m", "cell": {"a": 8.854, "b": 15.323, "c": 8.834, "beta": 109.57}, "sites": [["Cs", "4i", 0.2632, 0, 0.7386], ["Cs", "8j", 0.2384, 0.3242, 0.7431], ["I", "2a", 0, 0, 0], ["Cl", "2d", 0, 0.5, 0.5], ["Cl", "4g", 0, 0.3324, 0], ["Cl", "4h", 0, 0.1635, 0.5]]}}, "values": {"formation_energy_eV_per_atom": -2.2, "energy_above_hull_meV_per_atom": 51, "cohesive_energy_eV_per_atom": 3.26, "band_gap_eV": 4.78, "gap_is_direct": true, "least_direct_gap_eV": 4.78, "density_g_per_cm3": 3.48, "volume_Å3_per_atom": 43.8, "magnetic_order": "none", "formation_energy_with_spin_orbit_eV_per_atom": -2.198, "band_gap_with_spin_orbit_eV": 4.55, "least_direct_gap_with_spin_orbit_eV": 4.55, "dimensions_of_bonding": 3, "is_polar": false, "nearest_neighbours_Å": {"Cs–Cl": 3.36, "Cs–I": 3.71}, "neighbours": {"Cs1": "5 Cl (1 at 3.36, 2 at 3.48 and 2 at 3.52 Å) and 1 I at 3.71 Å [CsCl₅I octahedron, angles 87 to 93°]", "Cs2": "5 Cl at 3.41 to 3.57 Å and 1 I at 3.71 Å [CsCl₅I octahedron, angles 85 to 94°]", "I": "6 Cs at 3.71 Å", "Cl1": "6 Cs (2 at 3.36 and 4 at 3.55 Å)", "Cl2": "6 Cs (2 at 3.49, 2 at 3.51 and 2 at 3.52 Å)", "Cl3": "6 Cs (2 at 3.41, 2 at 3.48 and 2 at 3.57 Å)"}, "lowest_mixture_of_other_formulas": [{"formula": "CsCl", "space_group": "Pm-3m", "share_of_atoms": 0.833, "formation_energy_eV_per_atom": -2.341, "structure_is_from": "the Materials Project"}, {"formula": "CsI", "space_group": "Pm-3m", "share_of_atoms": 0.167, "formation_energy_eV_per_atom": -1.802, "structure_is_from": "the Materials Project"}], "energy_above_that_mixture_meV_per_atom": 51}, "notes_on_the_results": {"notes": ["The relaxed crystal is itself among the listed phases, one from Alexandria.", "No moments survive from a start with parallel spins.", "The band gap is direct, at Γ."], "on_the_method": {"known_error": "On compounds with a large volume per atom in our tests, it missed measured formation enthalpies by 0.06 eV per atom and volumes by 1.7% on average. Its competing phases and elements may have used any of our builds. Put on one zero, their energies agreed within 0.13 meV per atom in nine of ten, but about one magnetic run in fifty ended in another state."}}, "run_times": {"relaxation_and_ground_state": ["The learned potential PET-MAD, first guess at the structure, which DFT may not use (12 atoms): 8 s on 4 vCPUs (AMD EPYC).", "r²SCAN+rVV10 single point (12 atoms, 3×3×3 k-mesh, spin-polarised): 11 s on 16 vCPUs (Intel Xeon).", "r²SCAN+rVV10 single point (12 atoms, 18 k-points): 14 s on 4 vCPUs (Intel Xeon).", "r²SCAN+rVV10 relaxation, 2 runs (12 atoms): 16 s (3×3×3 k-mesh, 6 steps) and 21 s (100 k-points, 2 steps) on 16 vCPUs (Intel Xeon).", "r²SCAN+rVV10 single point with band energies, 2 runs (12 atoms, 3×3×3 k-mesh): 15 s (bands at 40 k-points) and 26 s (bands at 75 k-points) on 16 vCPUs (Intel Xeon).", "r²SCAN+rVV10+SOC single point with band energies, 2 runs (12 atoms, 18 k-points): 18 s (with a search for the band edges over many further k-points) and 29 s (bands at 9 k-points) on 16 vCPUs (Intel Xeon).", "Together these used 38 vCPU-minutes."]}}